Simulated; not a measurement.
{"formula": "BiAl2Se4", "space_group": "P4/nnc", "property": "point defect", "of": {"defect": "Al vacancy", "site": ["Al", "4d", 0.25, 0.75, 0]}, "method": {"name": "r²SCAN+rVV10 supercell at one k-point, searched from several starting structures in PBEsol, corrected for its size, and set against HSE06's band edges", "program": "VASP 6.6.1, with our DFT code for the band edges and the permittivity, and pydefect 0.10.1 for the correction", "known_error": "This sort of defect wasn't checked systematically, but donors' levels deeper than 0.1 eV were 0.4 eV from measured ones on average, and anion vacancies' 0.6 eV; formation energies were 0.5 eV off for Schottky and Frenkel pairs, nearly all in halides, and a like calculation of neutral oxygen vacancies was 0.8 eV off."}, "notes": ["Charges from +3 to −3 were calculated, in a supercell of 56 atoms whose images lie 11.0 Å apart. There, at one mean-value k-point, away from Γ, VASP relaxed 26 defect structures with PBEsol, and then, with r²SCAN+rVV10, the best at each charge that the defect held. A relaxation stops, often at its first step in the second functional, once it is predicted to gain under 4 meV more in the first or 8 meV in the second, and that gain is counted. One that runs out of steps may have up to 50 meV left. The size correction (after Kumagai and Oba) uses a static permittivity of 8.7 to 17.3 by axis. Of two sites it is on the one that is lowest at a charge of +1, by 0.41 eV in PBEsol. Its other charges were started only there, and on another site its levels may differ.", "Only the nearest neighbours are listed, so longer bonds may be left out.", "The remaining notes are on the crystal's structure and ground state.", "Without spin–orbit coupling, the gap in r²SCAN+rVV10 of a compound of Pb, Bi or Po can be far wider than the real one, as it is in PbTe and Bi₂Te₃.", "With spin–orbit coupling a gap in r²SCAN+rVV10 is usually too narrow, so it needn't be nearer the real one than the gap without."], "caution": "Some of these results are doubtful; see the notes after them.", "structure": {"origin_choice": 2, "cell": {"a": 7.793, "c": 12.445}, "sites": [["Bi", "4e", 0.25, 0.25, 0.1235], ["Al", "4c", 0.25, 0.75, 0.75], ["Al", "4d", 0.25, 0.75, 0], ["Se", "16k", 0.0785, 0.5893, 0.1253]], "relaxed_in": "r²SCAN+rVV10", "starting_structure": "a calculated one from the Materials Project"}, "values": {"stable_charges": null, "transition_levels": null, "formation_energy_with_fermi_level_at_valence_band_top_eV": null, "formation_energy_with_fermi_level_in_mid_gap_eV": null}, "ground_state": {"method": "r²SCAN+rVV10", "program": "our DFT code", "energy_above_hull_meV_per_atom": 0, "magnetic_order": "none"}, "notes_on_the_results": {"notes": ["The band edges are HSE06's, by our DFT code, 3.0 eV apart. Aligned by the mean electrostatic potential, HSE06's valence-band top lies 0.23 eV below r²SCAN+rVV10's, and its conduction-band bottom 0.13 eV above r²SCAN+rVV10's, whose gap is 2.66 eV with the supercell's settings. These values leave out spin–orbit coupling, which narrows the ground state's gap by 0.87 eV. Unless it is said below, a deep level stays put while those edges move, so its depth changes by that edge's shift.", "The defect's levels aren't settled, since at a charge of +3 the whole cell rearranged. Started from the same rearrangement, the perfect supercell gains nothing that matters in PBEsol, so the rearrangement is the defect's own, and reaches too far for this cell.", "The study goes on without counting those runs of the defect, so none of the numbers below is settled. As the Fermi level rises through the gap, the defect's charge goes from +3 to +1, then 0, then −1, then −3. (+3/+1) lies 0.26 eV above the valence-band top and 2.76 eV below the conduction-band bottom. It takes more than one electron at once, but there the charge +2 lies 0.06 eV higher, so near that a negative U isn't shown. (+1/0) isn't settled: it comes out 0.78 eV above the valence-band top and 2.24 eV below the conduction-band bottom, but would move towards the trapped hole's level by as much as that one is too deep. The crossing (+1/−1) doesn't depend on that, and lies 0.81 eV above the valence-band top. (0/−1) lies 0.84 eV above the valence-band top and 2.18 eV below the conduction-band bottom: its hole traps itself on a pair of Se that were 4.19 Å apart. That comes from the closed shell's own orbital, counted from the band edge, which avoids the self-interaction that spreads such a carrier. This level moves with that edge, so HSE06's shift is no part of its depth. (−1/−3) lies 1.39 eV above the valence-band top and 1.63 eV below the conduction-band bottom. It takes more than one electron at once (negative U), and there the charge −2 lies 0.20 eV higher.", "At a charge of +1, one Bi atom nearby moves 1.8 Å towards the site, and then has 4 Se at 2.67 to 3.04 Å, while 2 other Bi atoms move 1.0 to 1.5 Å. At a charge of +3, one Bi atom nearby moves 1.3 Å, and then has 5 Se at 2.77 to 3.35 Å, while 3 other Bi atoms move 0.8 to 1.1 Å. At a charge of −1, one Bi atom nearby moves 1.8 Å towards the site, and then has 4 Se at 2.69 to 3.25 Å, while one other Bi atom moves 1.1 Å towards the site. At a charge of −3, its 4 nearest Se (at first 2.41 Å away) move about 0.1 Å outwards. At a charge of 0 the defect has the trapped hole. It is shared by two Se, which close from 4.19 to 3.67 Å and hold 39% and 36% of its orbital.", "Formation energy, not settled: 1.55 eV with the Fermi level in mid-gap (1.16 eV at the valence-band top and −2.98 eV at the conduction-band bottom), under the conditions of growth that favour the defect most, with a chemical potential, counted from the element at 0 K, of −2.20 eV for Al, in equilibrium with solid Bi₂Se₃ from the Materials Project and solid Al₂Se₃ (structure by analogy). Under the conditions that favour it least, it costs 1.21 eV more. Where the energy is below zero, the defect would form until it had moved the Fermi level.", "At a charge of −2 the defect can capture a hole from the valence-band top, which frees 1.59 eV. Its luminescence isn't settled, since its levels aren't, so these numbers are only for information. The atoms then rearrange, by 29.7 amu^½ Å in mass-weighted distance, and give 0.97 eV to phonons, so the emission peaks at 0.62 eV. Of that relaxation, 0.13 eV is the correction for the cell's size, mostly for the ions' polarisation beyond it. The motion and its forces are only those within the cell. An atom moves by 1.5 Å or more, so that distance is too long if a like site lies nearer. By the forces that set off that motion, the phonons' mean energy is 4 meV, and so the Huang–Rhys factor is 226. That makes the band 0.15 eV wide at half its height in the cold, and 0.53 eV at 300 K. The two states' parabolas cross 0.10 eV up, which is the classical barrier to capture without light. Any error in HSE06's gap passes into these energies. This capture is at the level (−1/−2), 1.59 eV above the valence-band top and 1.43 eV below the conduction-band bottom. That isn't among the levels above, since the state at a charge of −2 misses being stable by 0.20 eV where it comes nearest. In that state, with one unpaired electron and 73% of the atoms' spin on four Se, its 4 nearest Se (at first 2.41 Å away) move about 0.1 Å outwards.", "At a charge of +3 at least one starting structure didn't settle, or rearranged the whole cell, and is left out. That near the valence-band top, and at so high a charge, (+3/+1) may not lie in the gap at all, given the error of the correction for the cell's size.", "These further numbers aren't settled. Another state at a charge of +3 isn't counted, since the whole cell rearranged. If it is counted, then by r²SCAN+rVV10's own states, at +3, +2, +1, 0, −1, −2 and −3, without the trapped one, (+3/+1) lies 0.34 eV above the valence-band top.", "The remaining notes are on the crystal's structure and ground state.", "The ground state's band edges weren't searched for again with spin–orbit coupling, so its gap with that may be too wide."]}, "run_times": {"this_property": ["Our DFT code, r²SCAN single point (28 atoms, 18 k-points): 23 s on 4 vCPUs (AMD EPYC).", "Our DFT code, r²SCAN single point (28 atoms, 75 k-points): 14 s on 16 vCPUs (AMD EPYC).", "Our DFT code, r²SCAN single point with band energies, 6 runs (28 atoms, 18 k-points): from 11 s (bands at 8 k-points) to 19 s (bands at 30 k-points) on 16 vCPUs (AMD EPYC), summing to 1.7 min.", "Our DFT code, r²SCAN single point with band energies (28 atoms, 32 k-points, bands at 4 k-points): 33 s on 4 vCPUs (AMD EPYC).", "Our DFT code, HSE06 single point with band energies (28 atoms, 18 k-points, bands at 5 k-points): 3.6 min on 32 vCPUs (AMD EPYC).", "Our DFT code, r²SCAN DFPT Γ-point phonons, permittivity and Born charges with their ground state (28 atoms, 36 k-points, further k-points of its own for the field's response): 2.7 min on 16 vCPUs (AMD EPYC).", "pydefect, finite-size charge corrections, 60 runs: 2 to 6 s each on 4 vCPUs, summing to 3.0 min.", "Its runs, timed or not, include those on the perfect crystal, and any on an element, but not those behind its hull of competing phases."]}}